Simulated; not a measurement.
{"formula": "LiMnPO4", "space_group": "Pnma", "property": "orbital make-up of the electronic states", "method": {"name": "r²SCAN+U (U = 1.7 eV on Mn), with Löwdin's projections of the states", "program": "our DFT code", "known_error": "In our tests on eleven compounds of Cr to Ni, VASP's U, which acts on other orbitals than our DFT code's, gave the d states 1 to 9 points more of the valence edge, in one made the lowest empty state another band's, and moved the d states' centre up by up to 0.4 eV and the anion's p down by up to 0.6 in the five where those were compared, while another choice of orbitals often changes a share by 10 to 60% of itself."}, "notes": ["Our DFT code projects the states on free atoms' orbitals, made orthogonal by Löwdin's method, and our own script averages over energy, so counts and shares are approximate.", "A shell's centre is the mean energy of the middle 80% of its filled states, over all its element's atoms, and its marks are the means around their 10% and 90% points. Its count includes its share of the bonds, so a formally empty shell has one too.", "What a shell has below the lowest energy that is counted, as in the 2s bands of N, O and F, is left out, so its count can be short.", "Energies are from the valence-band top, and states are counted down to −12 eV. A shell may have gaps between its marks, so its centre is a mean and needn't be a level. Weight in a distant band can pull a mark far out, and the centre too.", "The U lowers the filled states of the shell that it acts on and raises the empty ones, so these figures depend on its size.", "The shares of the highest filled and the lowest empty state are means over any states that are degenerate with them. Those within 0.3 eV can differ, since a flatter band nearby can outweigh that state.", "The remaining notes are on the crystal's structure and ground state.", "In our tests on oxides of divalent Mn or Ni, the gap in r²SCAN with a U was mostly too narrow, by up to 1.8 eV.", "r²SCAN+U can choose the wrong magnetic order, or give one to a crystal that really has none."], "caution": "Some of these results are doubtful; see the notes after them.", "structure": {"cell": {"a": 10.44, "b": 6.105, "c": 4.728}, "sites": [["Li", "4a", 0, 0, 0], ["Mn", "4c", 0.2192, 0.25, 0.47], ["P", "4c", 0.4091, 0.25, 0.9087], ["O", "4c", 0.046, 0.25, 0.7141], ["O", "4c", 0.4054, 0.25, 0.2311], ["O", "8d", 0.1603, 0.549, 0.2762]], "relaxed_in": "r²SCAN+U (U = 1.7 eV on Mn)", "starting_structure": "a measured one from the Crystallography Open Database"}, "values": {"filled_shells": {"Mn 3d": {"electrons_per_atom": 5.2, "centre_eV": -2.06, "lower_mark_eV": -4.8, "upper_mark_eV": -0.3}, "P 3p": {"electrons_per_atom": 1.1, "centre_eV": -6.33, "lower_mark_eV": -7.0, "upper_mark_eV": -4.0}, "O 2p": {"electrons_per_atom": 5.1, "centre_eV": -4.09, "lower_mark_eV": -7.2, "upper_mark_eV": -1.7}}, "shares_within_0.3_eV_of_the_valence_band_top_percent": {"Mn 3d": 56, "O 2p": 40, "P 3p": 1, "the rest": 4}, "shares_within_0.3_eV_of_the_conduction_band_bottom_percent": {"Mn 3d": 12, "O 2p": 4, "P 3p": 1, "the rest": 84}, "shares_of_the_highest_filled_state_percent": {"Mn 3d": 54, "O 2p": 41, "the rest": 4}, "shares_of_the_lowest_empty_state_percent": {"Mn 3d": 7, "O 2p": 2, "the rest": 90}}, "ground_state": {"method": "r²SCAN+U", "program": "our DFT code", "energy_above_hull_meV_per_atom": 0, "magnetic_order": "antiferromagnetic"}, "notes_on_the_results": {"notes": ["The rest of the states lies in shells that aren't named, such as most elements' outer s, or in no orbital, as between the atoms. At the conduction-band bottom it is so large that the named shells are a poor description. Most metals' empty p shells aren't projected on, so their neighbours' counts and shares take in part of that weight."]}, "run_times": {"this_property": ["Our DFT code, r²SCAN+U single point with density of states (28 atoms, 72 k-points, 648-point k-mesh for the density of states, spin-polarised): 2.4 min on 16 vCPUs (AMD EPYC)."]}}